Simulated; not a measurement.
{"formula": "Sr2Rh4InAs3", "space_group": "P-4m2", "property": "electric field gradients and quadrupole couplings", "method": {"name": "r²SCAN", "program": "dft", "known_error": "In our tests on 74 crystals, 83 quadrupole couplings of various elements lay typically 10% from the measured ones, and within 25% four times in five, though small ones can be far off."}, "notes": ["The gradients are for atoms at rest. Vzz is the tensor's principal value of largest size. A coupling is the size of eQVzz/h, for the isotope's tabulated quadrupole moment Q (Stone, IAEA, INDC(NDS)-0833, 2021). A site's number counts its element's sites in the structure's order.", "Spin–orbit coupling is left out, which can move the gradients at and beside In. In our tests it moved some heavy elements' by next to nothing, and Bi's in Bi₂Se₃ by over half."], "caution": "Some of these results are doubtful; see the notes after them.", "values": {"sites": {"Sr": {"Vzz_1e21_V_per_m2": 2.27, "asymmetry": 0.64, "isotope": "87Sr", "quadrupole_coupling_size_MHz": 16.8, "highest_NQR_line_MHz": 2.7}, "Rh1": {"Vzz_1e21_V_per_m2": -2.65, "asymmetry": 0.0}, "Rh2": {"Vzz_1e21_V_per_m2": -0.16, "asymmetry": 0.0}, "Rh3": {"Vzz_1e21_V_per_m2": 8.34, "asymmetry": 0.06}, "In": {"Vzz_1e21_V_per_m2": -9.59, "asymmetry": 0.0, "isotope": "115In", "quadrupole_coupling_size_MHz": 179, "highest_NQR_line_MHz": 29.8}, "As1": {"Vzz_1e21_V_per_m2": -5.72, "asymmetry": 0.0, "Vzz_axis": "along c", "isotope": "75As", "quadrupole_coupling_size_MHz": 43.0, "highest_NQR_line_MHz": 21.5}, "As2": {"Vzz_1e21_V_per_m2": -5.8, "asymmetry": 0.41, "Vzz_axis": "along c (towards a neighbouring Rh)", "isotope": "75As", "quadrupole_coupling_size_MHz": 43.6, "highest_NQR_line_MHz": 22.4}}}, "structure": {"cell": {"a": 4.265, "c": 10.603}, "sites": [["Sr", "2g", 0, 0.5, 0.246], ["Rh", "1a", 0, 0, 0], ["Rh", "1b", 0.5, 0.5, 0], ["Rh", "2g", 0, 0.5, 0.6441], ["In", "1c", 0.5, 0.5, 0.5], ["As", "1d", 0, 0, 0.5], ["As", "2g", 0, 0.5, 0.8724]], "relaxed_in": "r²SCAN", "starting_structure": "a calculated one from the Alexandria database"}, "ground_state": {"method": "r²SCAN", "program": "dft", "energy_above_hull_meV_per_atom": 73, "magnetic_order": "none"}, "notes_on_the_results": {"notes": ["By Löwdin's projections, As1's p orbital along the axis of Vzz holds 1.25 electrons, and the two across it 1.13 each on average; As2's p orbital along the axis of Vzz holds 1.19 electrons, and the two across it 1.16 each on average. These counts move charge from anions to cations, so they compare only between sites with like neighbours, and to about 0.03 electron. In our tests an imbalance of under 0.2 electron followed the gradient poorly.", "At Sr, Rh1, Rh2, Rh3 and In, a coarser mesh of k-points may change the gradient by up to a quarter, or by 0.04 × 10²¹ V/m² where it is small."]}, "run_times": {"this_property": ["r²SCAN single point with electric field gradients (10 atoms, 2,000 k-points): 19 s on 16 vCPUs (AMD EPYC).", "r²SCAN single point with electric field gradients (10 atoms, 968 k-points): 45 s on 4 vCPUs (AMD EPYC).", "r²SCAN single point (10 atoms, 432 k-points): 36 s on 4 vCPUs (AMD EPYC).", "Together these used 10 vCPU-minutes."]}}